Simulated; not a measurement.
{"formula": "InAsSe3", "space_group": "C2/m", "property": "phonon spectrum", "method": {"name": "harmonic phonons by finite displacements in r²SCAN+rVV10", "program": "Our DFT code for the forces and phonopy 4.13 for the interpolation, with our own scripts for the force constants and sums", "known_error": "In our tests of r²SCAN, 11 of 136 crystals with a measured structure had an imaginary mode, and in 7 crystals whose lowest mode was at 20i to 73i cm⁻¹, VASP's lay within 9 cm⁻¹ of it."}, "notes": ["The force constants are from frozen waves at 6 distinct wavevectors, on a superlattice that is at least 7 Å across.", "The LO–TO splitting is from Born charges and ε∞ found by perturbation theory in our DFT code with r²SCAN.", "The optical frequencies at Γ are without the shift of the longitudinal modes.", "The dispersion's lines are in the reciprocal axes of the conventional cell, and run from Γ up to the wave that doubles the primitive cell. A point with * is interpolated, which is least sure for the lowest branches, and can make a real mode imaginary. At ζ = 0 the longitudinal modes have their shift for that direction. On a superlattice under 10 Å across, a low mode with * can be off by half or more, as one was in our test of HfVGe. Here the interpolation may well make the lowest modes too soft.", "Wavevectors q are in the reciprocal axes of the conventional cell."], "caution": "Some of these results are doubtful; see the notes after them.", "values": {"has_imaginary_modes": null, "highest_frequency_cm-1": 285, "optical_frequencies_at_gamma_cm-1": [31, 34, 38, 38, 42, 58, 58, 74, 87, 87, 98, 100, 119, 152, 156, 161, 165, 179, 186, 199, 199, 206, 221, 245, 247, 278, 284], "highest_longitudinal_frequency_at_gamma_cm-1": 285, "frequencies_at_zone_boundary_cm-1": {"q = (1, 0, 0)": [11, 22, 23, 34, 35, 39, 42, 47, 55, 59, 64, 83, 91, 98, 100, 119, 151, 157, 160, 172, 185, 185, 198, 199, 216, 222, 249, 252, 280, 282], "q = (1, 0, 1/2)": [13, 15, 28, 31, 31, 36, 41, 46, 56, 58, 66, 87, 88, 95, 104, 121, 152, 156, 160, 166, 185, 188, 198, 199, 215, 221, 249, 254, 280, 282], "q = (0, 0, 1/2)": [16, 19, 20, 24, 30, 32, 44, 48, 49, 57, 77, 83, 91, 95, 105, 114, 151, 157, 160, 172, 181, 191, 199, 199, 207, 225, 246, 247, 279, 284], "q = (1/2, 1/2, 0)": [47, 54, 59, 61, 61, 63, 76, 79, 95, 96, 102, 102, 114, 115, 119, 126, 167, 167, 174, 175, 187, 187, 197, 198, 215, 222, 224, 225, 234, 237], "q = (1/2, 1/2, 1/2)": [48, 54, 57, 60, 63, 65, 75, 78, 94, 95, 103, 103, 113, 116, 122, 124, 166, 168, 174, 175, 186, 188, 198, 198, 216, 219, 224, 225, 233, 239]}, "dispersion_cm-1": {"(ζ, 0, 0)": {"ζ = 0": [0, 0, 0, 32, 34, 38, 38, 42, 57, 58, 74, 87, 87, 98, 100, 119, 152, 156, 161, 167, 186, 199, 199, 206, 209, 222, 247, 249, 278, 285], "ζ = 1/2*": [15, 17, 23, 27, 31, 38, 40, 48, 53, 57, 72, 84, 90, 94, 104, 118, 152, 157, 160, 170, 186, 193, 198, 199, 216, 222, 249, 250, 279, 283], "ζ = 1": [11, 22, 23, 34, 35, 39, 42, 47, 55, 59, 64, 83, 91, 98, 100, 119, 151, 157, 160, 172, 185, 185, 198, 199, 216, 222, 249, 252, 280, 282]}, "(0, ζ, 0)": {"ζ = 0": [0, 0, 0, 31, 34, 38, 38, 42, 57, 58, 74, 87, 88, 98, 100, 119, 156, 161, 165, 171, 179, 186, 199, 206, 215, 221, 245, 247, 278, 284], "ζ = 1/2*": [48, 55, 55, 61, 64, 64, 75, 79, 94, 96, 102, 103, 114, 116, 118, 126, 167, 167, 174, 175, 186, 188, 197, 199, 215, 221, 225, 226, 234, 237], "ζ = 1": [11, 22, 23, 34, 35, 39, 42, 47, 55, 59, 64, 83, 91, 98, 100, 119, 151, 157, 160, 172, 185, 185, 198, 199, 216, 222, 249, 252, 280, 282]}, "(0, 0, ζ)": {"ζ = 0": [0, 0, 0, 31, 34, 38, 38, 42, 57, 58, 74, 87, 87, 98, 100, 119, 152, 156, 161, 168, 186, 189, 199, 199, 206, 224, 247, 247, 278, 285], "ζ = 1/4*": [9, 9, 19, 29, 31, 32, 40, 47, 54, 57, 75, 84, 90, 96, 103, 117, 152, 157, 160, 170, 184, 190, 199, 199, 207, 224, 247, 247, 279, 284], "ζ = 1/2": [16, 19, 20, 24, 30, 32, 44, 48, 49, 57, 77, 83, 91, 95, 105, 114, 151, 157, 160, 172, 181, 191, 199, 199, 207, 225, 246, 247, 279, 284]}}, "density_of_states": {"bin_width_cm-1": 20, "percent_of_modes": [3, 8, 9, 7, 10, 10, 4, 4, 11, 7, 10, 7, 5, 2, 1], "percent_imaginary": 1.5}, "mean_frequency_cm-1": null, "zero_point_energy_meV_per_atom": null, "vibrational_entropy_J_per_K_mol_atoms": null, "isochoric_heat_capacity_J_per_K_mol_atoms": null}, "structure": {"cell": {"a": 16.908, "b": 3.679, "c": 10.614, "beta": 117.26}, "sites": [["In", "4i", 0.1568, 0, 0.3894], ["As", "4i", 0.441, 0, 0.2337], ["Se", "4i", 0.1451, 0, 0.9233], ["Se", "4i", 0.3182, 0, 0.4097], ["Se", "4i", 0.4313, 0, 0.8148]], "relaxed_in": "r²SCAN+rVV10", "starting_structure": "a calculated one from the Alexandria database"}, "ground_state": {"method": "r²SCAN+rVV10", "program": "our DFT code", "energy_above_hull_meV_per_atom": 102, "magnetic_order": "none"}, "notes_on_the_results": {"notes": ["It isn't settled whether any mode is imaginary. Although no mode is imaginary at the wavevectors that were calculated, the interpolation makes 1.5% of the modes between them imaginary, down to 30i cm⁻¹. Calculated directly at q = (1/5, 1/5, 0), where it gave 29i, the lowest mode is 17 cm⁻¹.", "The zone's boundary is listed only where a wave doubles the cell. The softest mode there has 55% of its kinetic energy on Se, 31% on In and 14% on As, and moves the atoms mostly along b.", "The sums over the modes don't count as values, since they need every mode to be real, which is in doubt. With every imaginary mode, which is 1.5% of all, taken as a real one of the same size, the sums over the zone give a mean frequency of 133 cm⁻¹, a zero-point energy of 24.8 meV per atom, and at 298 K an entropy of 42.2 and a heat capacity of 23.9 J/(K·mol of atoms). The lowest gap in the spectrum runs from 136 to 151 cm⁻¹.", "The remaining notes are on the crystal's structure and ground state.", "In r²SCAN+rVV10, a gap as narrow as this crystal's is often half the real one, or less."]}, "run_times": {"this_property": ["Our DFT code, r²SCAN+rVV10 single point, 99 runs: from 13 s (10 atoms, 192 k-points) to 4.8 min (50 atoms, 40 k-points) on 16 vCPUs, summing to 1.7 h.", "Our DFT code, r²SCAN DFPT permittivity and Born charges with their ground state (10 atoms, 144 k-points, further k-points of its own for the field's response): 2.6 min on 16 vCPUs (Intel Xeon).", "phonopy, phonon spectrum and thermal properties from given force constants (10 atoms): 3 s on 4 vCPUs (Intel Xeon).", "phonopy, phonon density of states from given force constants (10 atoms): 2 s on 4 vCPUs (Intel Xeon).", "phonopy, phonon dispersion from given force constants (10 atoms): 1 s on 4 vCPUs (Intel Xeon).", "Together these used 27 vCPU-hours."]}}